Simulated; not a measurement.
{"formula": "BaEu2ZnO5", "space_group": "Pnma", "property": "relaxed structure and ground state", "method": {"name": "BLYP", "program": "dft", "in_general": "The crystal is relaxed with density functional theory in a plane-wave PAW code, using BLYP, a GGA functional, with spin. DFT starts from a learned potential's guess (PET-MAD or PET-OMat) where that lies near the starting structure, and from the starting structure too where the guess goes far. A few collinear magnetic orders are tried wherever a moment survives, and the relaxation keeps the starting symmetry unless such an order lowers it. All this is at 0 K, for perfectly ordered crystals, without zero-point energy, spin–orbit coupling, a Hubbard U or long-range dispersion forces.", "caveats": ["The ground state's runs didn't search the filling of the open d or f shell, so a state of lower energy, perhaps with a gap, may have been missed."]}, "notes": ["Eu's 4f electrons are in the valence. Functionals often place such levels poorly, and we haven't tested BLYP on them."], "caution": "Some of these results are doubtful; see the notes after them.", "structure": {"cell": {"a": 12.78, "b": 5.894, "c": 7.396}, "sites": [["Ba", "4c", 0.1021, 0.25, 0.0719], ["Eu", "4c", 0.2099, 0.25, 0.6113], ["Eu", "4c", 0.427, 0.25, 0.8913], ["Zn", "4c", 0.3534, 0.25, 0.3032], ["O", "4c", 0.4042, 0.25, 0.561], ["O", "8d", 0.0666, 0.5046, 0.6636], ["O", "8d", 0.225, 0.0037, 0.3482]], "relaxed_in": "BLYP", "starting_structure": "a measured one from the Crystallography Open Database", "before_relaxation": {"space_group": "Pnma", "cell": {"a": 12.536, "b": 5.791, "c": 7.179}, "sites": [["Ba", "4c", 0.0991, 0.25, 0.0762], ["Eu", "4c", 0.2075, 0.25, 0.6182], ["Eu", "4c", 0.4253, 0.25, 0.8977], ["Zn", "4c", 0.3503, 0.25, 0.3092], ["O", "4c", 0.4022, 0.25, 0.5833], ["O", "8d", 0.0632, 0.5052, 0.6662], ["O", "8d", 0.2216, 0.0025, 0.353]]}}, "values": {"volume_Å3_per_atom": 15.47, "density_g_per_cm3": 6.99, "formation_energy_eV_per_atom": -2.574, "band_gap_eV": 0.0, "magnetic_order": "ferromagnetic", "net_spin_moment_μB_per_formula_unit": 12.0, "largest_atomic_spin_moment_μB": 6.04}, "measured": ["Measured at an unlisted temperature: a = 12.536 Å, b = 5.791 Å and c = 7.179 Å (Kaduk et al., Journal of Research of the National Institute of Standards and Technology, 1999; COD 1521348). The relaxed volume is 6.9% larger. In the measured cell, the relaxed fractional coordinates put every atom within 0.17 Å of its measured place."], "notes_on_the_results": {"notes": ["Relaxed BaEu₂ZnO₅: space group Pnma, 36 atoms in the primitive cell, 15.47 Å³ per atom, 6.99 g/cm³", "Neighbours: Ba has 11 O at 2.71 to 3.40 Å and 1 Zn at 3.31 Å. Eu1 has 7 O at 2.40 to 2.51 Å and 1 Zn at 2.93 Å. Eu2 has 7 O at 2.37 to 2.48 Å. Zn has 5 O (1 at 2.01, 2 at 2.05 and 2 at 2.22 Å) and 1 Eu at 2.93 Å [ZnO₅ square pyramid]. O1 has 1 Zn at 2.01 Å, 2 Eu at 2.46 and 2.51 Å and 3 Ba (1 at 2.71 and 2 at 2.95 Å). O2 and O3 have 1 Zn at 2.05 to 2.22 Å, 3 Eu at 2.37 to 2.48 Å and 2 Ba at 2.96 to 3.40 Å. The shortest Eu–Eu distance is 3.46 Å and Ba–Eu 3.67 Å.", "Formation energy: −2.574 eV per atom, from bcc Ba (space group Im-3m), bcc Eu (space group Im-3m, antiferromagnetic in BLYP), hcp Zn (space group P6_3/mmc) and O₂ molecules.", "A moment of about 6 μB marks Eu as trivalent, or nearly so. The real trivalent ion has no moment in its ground state, since its orbital moment, which is left out here, cancels its spin. Functionals also tend to put its one empty majority-spin 4f level too low, which can make a gap far too narrow.", "Magnetism: ferromagnetic, with a net moment of 12.00 μB per formula unit (μ₀M = 1.004 T). The pairs that O bridges at over 140° are Eu–O–Eu at 4.84 Å (164°). The moments within atomic spheres, whose radii are about 0.4 of each atom's shortest bond and so grow with it, are Eu1 6.04, Eu2 6.03, O1 −0.04, O2 −0.09, O3 −0.11 μB.", "This is the lowest state found from 16 collinear starts. On the structure relaxed from parallel spins, rougher runs with fewer k-points give the states these energies in meV per Eu, by the share of pairs that are opposed: parallel, 0; none of Eu1–Eu2 at 3.46 Å, all at 3.62 Å, none at 3.79 Å, none of Eu1–Eu1 at 4.84 Å and none of Eu1–Eu2 at 6.00 Å, +18.0; none of Eu1–Eu2 at 3.46 Å, none at 3.62 Å, half at 3.79 Å, half of Eu1–Eu1 at 4.84 Å and none of Eu1–Eu2 at 6.00 Å, +19.1; all of Eu1–Eu2 at 3.46 Å, none at 3.62 Å, none at 3.79 Å, all of Eu1–Eu1 at 4.84 Å and all of Eu1–Eu2 at 6.00 Å, +22. With the full k-points, and relaxed only where that promised a gain, the best other state lies 18.0 meV per Eu higher. The list leaves out further states, from +20 up.", "Band gap (BLYP): none, so it is a metal. The density of states at the Fermi level, averaged over about 0.1 eV, is 1.11 per eV per atom. Its spin polarisation is 100%, in favour of the majority spin. It is a half-metal: the minority spin has a gap of 3.44 eV, with the Fermi level 0.58 eV above the gap's lower edge."], "on_the_method": {"caveats": ["A moment of about 6 μB marks Eu as trivalent, or nearly so. The real trivalent ion has no moment in its ground state, since its orbital moment, which is left out here, cancels its spin. Functionals also tend to put its one empty majority-spin 4f level too low, which can make a gap far too narrow."]}}, "run_times": {"this_calculation": ["The learned potential PET-OMat, first guess at the structure, which DFT may not use (36 atoms): 14 s on 4 vCPUs (AMD EPYC).", "BLYP single point (36 atoms, 16 k-points, spin-polarised): 46 s on 4 vCPUs (AMD EPYC).", "BLYP single point, 20 runs (spin-polarised): from 12 s (36 atoms, 36 k-points, light settings) to 81 s (36 atoms, 168 k-points) on 16 vCPUs (AMD EPYC), summing to 9.9 min.", "BLYP relaxation (36 atoms, 105 k-points, spin-polarised, 7 steps): 90 s on 16 vCPUs (Intel Xeon).", "BLYP single point with band energies, 2 runs (36 atoms, 168 k-points, spin-polarised): 55 s (bands at 4 k-points) and 90 s (bands at 110 k-points) on 16 vCPUs.", "Together these used 3.8 vCPU-hours."]}}